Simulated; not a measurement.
{"step": "Mo(OH)* + H* → Mo* + H2O*", "face": "Mo(111)", "about": "Part of a network of reactions for the thermal atomic layer deposition of Mo on itself. The slab was cut from the crystal at rev-vdW-DF2's lattice (a = 3.149 Å), and is 9.7 Å thick, with its lowest 50% of atoms held. In rev-vdW-DF2 its surface energy is 8% above that of the lowest face that was tried, (110). In rev-vdW-DF2's tests of this slab with Cl, CO and an adatom, a finer k-mesh than the energies' moved an energy of adsorption by up to 0.03 eV (1.5%), a wider cell (where the site was the same) by 0.010 eV (0.6%), and more held layers by 0.06 eV (3.7%), where the percentages are of those energies' mean size.", "method": "Plane-wave PAW DFT in our DFT code. rev-vdW-DF2 made the structures and vibrations, from starts that learned potentials proposed, and r²SCAN+rVV10, optB88-vdW and RPBE are single points on those structures. optB88-vdW is close kin to rev-vdW-DF2, so their agreement shows little, and RPBE has no dispersion, so it binds large fragments too weakly. A star marks what is adsorbed. Each fragment is alone in its cell on a clean face, where a film that grows is crowded and rough. Energies are electronic, with no zero-point energy unless they say so. The slab is Mo84, with its lowest 42 atoms held, in a cell of 1.20 nm² by 25 Å, with a dipole correction. Its k-mesh is 2×2 shifted for structures and 3×3 shifted for energies, which are extrapolated from a Gaussian smearing of 0.2 eV. Each energy had a search for lower electronic states. rev-vdW-DF2's also tested for a magnet, and the other methods have spin only where it found one. Wavenumbers are with the slab held still, so by the reduced mass the stretch of a bond to one of its atoms is too low, by up to about half where that atom is much the lighter. Reactants and products are each at their lowest found, and apart, from runs that aren't among those timed here. Atoms count as bonded within 1.22 times the sum of their covalent radii plus 0.1 Å, and hollows of different stacking aren't told apart.", "search": "The learned potential PET-MAD began 36 scans and 80 guesses with the bonds half made, and refined the lowest, which it also tried at 24 other places. Another learned potential climbed from 32 copies of the lowest tops. DFT tried 2 of the lowest paths, and a lower one may exist. Moves between sites and conformers are taken to be faster than the step. One calculator jumped between all these structures, which is the likely cause of any warning on its trajectory's energy.", "known_errors": ["Against 15 barriers of small molecules on Ru, Rh, Ir and NiAl, derived from measurements (three are those of functionals that match molecular beams, one of them RPBE), the mean absolute error was 0.41 eV (46% of the mean size) in rev-vdW-DF2, 0.50 (55%) in r²SCAN+rVV10, 0.35 (39%) in optB88-vdW and 0.16 (18%) in RPBE. On average rev-vdW-DF2 put the 7 from the gas 0.56 eV (77%) too low, the 5 splittings on the surface 0.29 eV (31%) too low and the 3 recombinations 0.28 eV (22%) too high. In rev-vdW-DF2, 29 differences between them of over 0.2 eV (0.87 on average) were 58% off, and 86% had the right sign. So rev-vdW-DF2 missed our pass mark (0.2 eV and 25%, with differences under 50% off and 85% right in sign). RPBE met it. Trends between faces are barely tested. No measured case had a halogen, a precursor or a large ligand, or was on Mo or a silicide.", "In all 26 whole reactions that were checked against tabulated enthalpies (of metal halides, carbonyls and RuO₄), all four methods put the way from the gaseous precursor to the film too far uphill, by a mean 1.6 to 1.9 eV a molecule (47% to 57% of the mean size). Their spread doesn't show this error, and how it's shared among the steps is unknown.", "A random 162 steps were searched again on PET-MAD alone, about three times as hard and from another seed. In rev-vdW-DF2 its top was over 0.1 eV lower (about 14% of a typical barrier) in 24, and that much higher in 11. Only 10 of the lower ones were converged saddles that lead to the products, and those were at most 0.5 eV lower.", "As a test of the program alone, VASP made r²SCAN+rVV10 single points on the same structures for 1099 steps of smaller fragments without spin. Its barriers differed from our DFT code's by a mean 0.004 eV (0.6% of their mean size), and by at most 0.03."], "outcome": "The top is a saddle that was converged on DFT's forces, with a negative curvature along its mode. DFT relaxations from its two sides gave the structures before and after it. Those could stop at 0.05 eV/Å, so either may be a shelf and no true minimum. It's the highest point of a path of several stages, not all of which DFT followed.", "top_above_the_reactants_eV": {"rev-vdW-DF2": 1.84, "r²SCAN+rVV10": 2.03, "optB88-vdW": 1.9, "RPBE": 1.92, "range": "0.19 eV, 10% of their mean size (0.19 eV without RPBE)"}, "reaction_energy_eV": {"rev-vdW-DF2": 1.39, "r²SCAN+rVV10": 1.56, "optB88-vdW": 1.43, "RPBE": 1.31, "range": "0.25 eV, 18% of their mean size (0.17 eV without RPBE)", "signs": "agree"}, "rates": {"about": "By transition-state theory, at kT/h over the highest in free energy of the top and the two sides, with no tunnelling, diffusion or count of equivalent paths. Where two fragments meet, a constant is per site, and is to be multiplied by both coverages. The adsorbate's atoms vibrate harmonically on a rigid slab, with imaginary modes and those under 50 cm⁻¹ raised to that, which understates the entropy of what is loosely bound.", "°C": [200, 300, 400], "forward": {"rev-vdW-DF2_zero_point_change_to_the_top_eV": -0.08, "rev-vdW-DF2_prefactor_over_the_top_at_300_°C_per_s": "1.2e+13", "log10_rate_constant_per_s": {"rev-vdW-DF2": [-5.8, -2.4, -0.1], "r²SCAN+rVV10": [-7.8, -4.1, -1.5], "optB88-vdW": [-6.4, -3.0, -0.5], "RPBE": [-6.7, -3.2, -0.7], "range": [2.0, 1.7, 1.4], "range_without_RPBE": [2.0, 1.7, 1.4]}}, "backward": {"rev-vdW-DF2_zero_point_change_to_the_top_eV": -0.19, "rev-vdW-DF2_prefactor_over_the_top_at_300_°C_per_s": "1.1e+12", "log10_rate_constant_per_s": {"rev-vdW-DF2": [9.3, 9.8, 10.1], "r²SCAN+rVV10": [9.1, 9.7, 10.0], "optB88-vdW": [9.0, 9.6, 10.0], "RPBE": [7.5, 8.3, 8.9], "range": [1.8, 1.5, 1.2], "range_without_RPBE": [0.3, 0.2, 0.1]}}}, "in_rev-vdW-DF2": {"apart": {"Mo(OH)*": "Mo to 7 Mo; O to 1 Mo", "H*": "H to 2 Mo", "Mo*": "Mo to 7 Mo", "H2O*": "O to 1 Mo"}, "along_the_path": {"before": {"eV_against_the_top_on_the_structures_mesh": -1.88, "parting_Mo1–O2_Å": 2.1, "forming_O2–H4_Å": 3.19, "bonded": "Mo to 7 Mo; O to 1 Mo; H to 2 Mo"}, "top": {"eV_against_the_top_on_the_structures_mesh": 0.0, "parting_Mo1–O2_Å": 2.29, "forming_O2–H4_Å": 1.26, "bonded": "Mo to 7 Mo; O to 1 Mo; H to 1 Mo"}, "after": {"eV_against_the_top_on_the_structures_mesh": -0.3, "parting_Mo1–O2_Å": 2.4, "forming_O2–H4_Å": 0.99, "bonded": "Mo to 7 Mo; O to 1 Mo"}}, "at_the_top": {"bonds_to_the_slab_Å": {"Mo1–Mo(s)": [2.42, 2.63, 2.7, 2.71, 3.0, 3.05, 3.05], "O2–Mo(s)": [2.29], "H4–Mo(s)": [2.15]}, "own_bonds_Å": {"Mo1–O2": 2.29, "O2–H3": 0.98}, "bader_charge_e": -0.35, "bader_charges_e": {"Mo1": 0.08, "O2": -1.17, "H3": 0.55, "H4": 0.18}, "work_function_eV": {"clean": 4.27, "with_it": 3.94}, "d_band_centre_of_the_bonded_atoms_when_clean_eV": -0.17, "largest_move_of_a_slab_atom_Å": 0.12, "wavenumbers_cm-1": "1426i 105 122 158 171 208 372 469 558 622 1094 3489", "structure_Å": "Mo1 0.00 0.00 0.87; O2 1.92 0.57 1.96; H3 2.31 0.46 2.86; H4 2.20 1.64 1.35; Mo(s) -0.02 -0.06 -1.56; Mo(s) 0.82 -2.51 -0.67; Mo(s) 1.68 1.92 -0.72; Mo(s) -2.59 0.42 -0.69; Mo(s) 2.53 -0.61 0.09; Mo(s) -1.70 -1.95 0.08; Mo(s) -0.89 2.34 0.06"}}, "run_times": ["a search for a fragment's poses with the learned potential PET-MAD (87 atoms): 107 s on 16 vCPUs (AMD EPYC).", "a search for a step's saddles with the learned potential PET-MAD (88 atoms): 3,422 s on 16 vCPUs (Intel Xeon).", "rev-vdW-DF2 search for a saddle and its ends in our DFT code, with the learned potential PET-MAD choosing the steps (88 atoms): 1,149 s on 16 vCPUs (AMD EPYC).", "rev-vdW-DF2 relaxation of a slab in our DFT code (84 atoms): 71 s on 16 vCPUs (Intel Xeon).", "rev-vdW-DF2 single point on a slab in our DFT code, with a search for lower electronic states, 3 runs (84 to 88 atoms): 55 to 929 s each on 16 vCPUs (AMD EPYC, Intel Xeon).", "r²SCAN+rVV10 single point on a slab in our DFT code, with a search for lower electronic states, 2 runs (84 to 88 atoms): 183 to 206 s each on 16 vCPUs (AMD EPYC).", "optB88-vdW single point on a slab in our DFT code, with a search for lower electronic states, 2 runs (84 to 88 atoms): 81 to 85 s each on 16 vCPUs (AMD EPYC, Intel Xeon).", "RPBE single point on a slab in our DFT code, with a search for lower electronic states, 2 runs (84 to 88 atoms): 86 to 168 s each on 16 vCPUs (Intel Xeon).", "searches for saddles and their ends with a learned potential, and not DFT (88 atoms): 20 s on one shared H100.", "rev-vdW-DF2 force constants of an adsorbate by finite differences in our DFT code (88 atoms): 442 s on 16 vCPUs (AMD EPYC)."]}